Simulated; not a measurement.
{"formula": "MgZn2Ga", "space_group": "P4/mmm", "property": "optical response and colour of a metal", "method": {"name": "r²SCAN", "program": "dft", "known_error": "In our tests on 21 metals, its reflectance near 633 nm missed the measured one by 4 percentage points in the median, but by 19 to 28 in copper, TiN and AuAl₂, and in an earlier test by 38 in VN."}, "notes": ["The spectrum is that of independent particles, without local fields or spin–orbit coupling. The free electrons' damping isn't calculated, but taken as 0.1 eV. The transitions between bands are smeared by 0.1 eV, and their lifetimes, which would smooth peaks and dips, are left out.", "A reflectance is a flat surface's at normal incidence, and the colour is that of its mirror reflection in daylight. They and ε are means over polarisations. The film is free-standing and has that mean ε, and the sunlight is AM1.5G. The sphere is far smaller than the wavelength, and a value for a range is a mean over photon energy. The dip is the lowest clear local minimum from 390 to 750 nm, and its place is only rough.", "The lowest plasmon is taken as the first energy at which ε₁ rises through zero with an ε₂ under 2, or under 5 if that zero is sharp. The strongest peak of energy loss can lie far higher. Over 8 eV ε₁ often grazes zero, so the plasmon can be many eV wide, and another zero could have counted. Its energy hasn't been tested against measurement."], "values": {"unscreened_plasma_energy_of_free_electrons_eV": 10.08, "least_unscreened_plasma_energy_over_polarisations_eV": 9.9, "polarisation_of_plasmon_and_onset": "none, as they are those of the mean ε", "lowest_plasmon_eV": 12.85, "interband_onset_eV": null, "reflectance_percent": {"450 nm": 87, "550 nm": 86, "633 nm": 82, "650 nm": 81}, "permittivity_at_633_nm": {"ε1": -39, "ε2": 36}, "dip_in_reflectance": {"wavelength_nm": 720, "reflectance_percent": 79}, "interband_ε2": {"0.5 eV": 38, "0.75 eV": 19, "1 eV": 22, "1.25 eV": 37, "1.5 eV": 34, "2 eV": 32, "3 eV": 6.6, "5 eV": 1.9}, "plasmonic_quality_−ε1/ε2_at_633_nm": 1.1, "colour_CIELAB": {"L*": 94, "a*": -1, "b*": -1, "C*": 1}, "sunlight_absorbed_by_an_opaque_piece_percent": 14, "daylight_through_a_10_nm_film_percent": 10, "width_of_hyperbolic_range_eV": 0.0, "absorption_of_a_small_sphere_in_water_um2_per_um3": {"400 to 700 nm": 4.6, "700 to 1350 nm": 1.8}, "mean_interband_ε2_from_800_to_2500_nm": 28}, "structure": {"cell": {"a": 4.025, "c": 4.009}, "sites": [["Mg", "1a", 0, 0, 0], ["Zn", "2e", 0, 0.5, 0.5], ["Ga", "1c", 0.5, 0.5, 0]], "relaxed_in": "r²SCAN", "starting_structure": "a calculated one from the Alexandria database"}, "ground_state": {"method": "r²SCAN", "program": "dft", "energy_above_hull_meV_per_atom": 82, "magnetic_order": "none"}, "notes_on_the_results": {"notes": ["The free electrons' plasma energy is 10.08 eV (9.9 across c and 10.4 along c). With the transitions between bands, the lowest plasmon lies at 12.85 eV, where the mean ε₁ rises through zero and ε₂, with the free electrons' part, is 0.40.", "Up to 8 eV, the mean ε₂ of the transitions between bands has a local peak of 38 at 1.4 eV. It is already over 1 at 0.3 eV, the lowest energy that is looked at, so no onset is given. A clear window, in which it stays under 1 just above the plasmon, is looked for only where the plasmon lies under 5 eV.", "At 633 nm, depending on the polarisation, it reflects 80% across c and 88% along c, a contrast of 8 points.", "The absorption of a small sphere of it in water has no strong, clear peak between 0.5 and 5 eV, but rises to 75 μm² per μm³ by 5 eV. The sphere's plasmon needs ε₁ near −3.5 and a small ε₂.", "The remaining notes are on the crystal's structure and ground state.", "Another structure of this formula, one from Alexandria in space group Cmcm, lies 50 meV per atom below the crystal."]}, "run_times": {"this_property": ["r²SCAN single point with independent-particle optics (4 atoms, 896 k-points, 448-point k-mesh for the optics, 47 bands, k·p interpolation between the k-points): 33 s on 4 vCPUs (AMD EPYC)."]}}